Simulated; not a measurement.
{"formula": "Dy2S2IBr", "space_group": "Pmm2", "property": "relaxed structure and formation energy", "method": {"name": "r²SCAN+rVV10", "program": "our DFT code", "known_error": "On layered crystals in our tests, it missed measured formation enthalpies by 0.08 eV per atom and volumes by 1.9% on average. Its competing phases and elements may have used any of our builds. Put on one zero, their energies agreed within 0.13 meV per atom in nine of ten, but about one magnetic run in fifty ended in another state."}, "notes": ["The values with spin–orbit coupling rest on a further run, with no atom moved. All the others leave it out. In our tests on six compounds, our DFT code and VASP differed by 0.01 eV per atom on average in the coupling's effect on the formation energy.", "The hull is built from a list of measured and predicted phases of these elements, in the same method. Most of those were relaxed by a learned potential and then loosely by DFT, which in a few left the potential's cell as it was.", "A label such as Dy1 counts that element's sites, in the structure's order.", "Our list of phases has no other structure of this formula, so none was compared.", "Dy is calculated as trivalent, with its 4f electrons held in the core, so their moment and levels are left out. Its PAW file is pslibrary's, regenerated with an added f projector that was set by agreement with VASP.", "Holding 4f in the core leaves false steps in formation energy from one lanthanide to the next. The energy above the hull mostly cancels these steps. A frozen 4f shell overstates the lanthanides' contraction. In our r²SCAN tests against measured cells, insulators' volumes were typically 2% too large with Pr or Nd and 1 to 2% too small with Dy to Tm, against 0.5% too large with Y, La or Lu.", "The gap in r²SCAN+rVV10 is usually too narrow, but the 4f levels that are left out, above all Pr's and Tb's, can really lie inside a wide gap, and make the real one narrower still.", "With spin–orbit coupling a gap in r²SCAN+rVV10 is usually too narrow, so it needn't be nearer the real one than the gap without.", "Its values with spin–orbit coupling are our DFT code's without it, plus the changes that VASP finds in r²SCAN, since our DFT code can't add it with our PAW files that hold 4f electrons in the core."], "values": {"formation_energy_eV_per_atom": -2.189, "energy_above_hull_meV_per_atom": 5, "band_gap_eV": 2.98, "gap_is_direct": true, "least_direct_gap_eV": 2.98, "density_g_per_cm3": 5.27, "volume_Å3_per_atom": 31.32, "magnetic_order_without_4f_moments": "none", "formation_energy_with_spin_orbit_eV_per_atom": -2.177, "band_gap_with_spin_orbit_eV": 2.82, "least_direct_gap_with_spin_orbit_eV": 2.82, "dimensions_of_bonding": 2, "is_polar": true, "nearest_neighbours_Å": {"Dy–S": 2.71, "Dy–Br": 2.81, "Dy–I": 3.02}, "neighbours": {"Dy1": "4 S (2 at 2.71 and 2 at 2.74 Å) and 2 Br at 2.81 Å [DyS₄Br₂ octahedron, angles 84 to 97°]", "Dy2": "4 S (2 at 2.71 and 2 at 2.73 Å) and 2 I at 3.02 Å [DyS₄I₂ octahedron, angles 84 to 97°]", "S1": "4 Dy (2 at 2.71 and 2 at 2.73 Å)", "S2": "4 Dy (2 at 2.71 and 2 at 2.74 Å)", "I": "2 Dy at 3.02 Å (86° apart)", "Br": "2 Dy at 2.81 Å (94° apart)"}, "lowest_mixture_of_other_formulas": [{"formula": "DySI", "space_group": "Pmmn", "share_of_atoms": 0.5, "formation_energy_eV_per_atom": -2.079, "structure_is_from": "the Materials Project"}, {"formula": "DySBr", "space_group": "P2_1/c", "share_of_atoms": 0.5, "formation_energy_eV_per_atom": -2.309, "structure_is_by_analogy": true}], "energy_above_that_mixture_meV_per_atom": 5}, "structure": {"cell": {"a": 4.103, "b": 5.342, "c": 8.573}, "sites": [["Dy", "1a", 0, 0, 0], ["Dy", "1d", 0.5, 0.5, 0.2616], ["S", "1b", 0, 0.5, 0.0518], ["S", "1c", 0.5, 0, 0.2118], ["I", "1b", 0, 0.5, 0.5195], ["Br", "1c", 0.5, 0, 0.776]], "relaxed_in": "r²SCAN+rVV10", "before_relaxation": {"source": "a calculated one from the Open Quantum Materials Database", "space_group": "Pmm2", "cell": {"a": 4.123, "b": 5.368, "c": 9.113}, "sites": [["Dy", "1a", 0, 0, 0], ["Dy", "1d", 0.5, 0.5, 0.2518], ["S", "1b", 0, 0.5, 0.0536], ["S", "1c", 0.5, 0, 0.1999], ["I", "1b", 0, 0.5, 0.4976], ["Br", "1c", 0.5, 0, 0.7858]]}}, "notes_on_the_results": {"notes": ["DFT reaches this structure both by itself and after a learned potential has taken the relaxation's first steps. No distortion of lower symmetry was looked for, except any that an order of spins or orbitals brings, so the crystal may be unstable against one.", "Through its 4 S and 2 Br, Dy1 shares edges with 6 Dy, and corners with 2 Dy (Dy–S–Dy 161°). Through its 4 S and 2 I, Dy2 shares edges with 6 Dy, and corners with 2 Dy (Dy–S–Dy 162°).", "The strongest bonds, judged by their lengths, form layers, and the shortest contact between those is I–Br at 4.02 Å.", "The formation energy is relative to hcp Dy (taken without spin, though weak 5d moments would lower that metal by about 20 meV per atom in r²SCAN with 4f frozen), orthorhombic S₈, solid I₂ and solid Br₂.", "No moments survive from a start with parallel spins.", "The band gap is direct, at Γ.", "In VASP's r²SCAN, the gap with spin–orbit coupling is 2.88 eV, against 3.03 eV without it. Its band edges weren't searched for again with spin–orbit coupling, so its gap with that may be too wide."]}, "run_times": {"relaxation_and_ground_state": ["The learned potential PET-OMat, first guess at the structure, which DFT may not use (6 atoms): 11 s on 4 vCPUs (AMD EPYC).", "Our DFT code, r²SCAN+rVV10 single point, 2 runs (6 atoms, 48 k-points, spin-polarised): 20 to 27 s each on 4 vCPUs (Intel Xeon).", "Our DFT code, r²SCAN+rVV10 relaxation, 4 runs (6 atoms): from 9 s (48 k-points, 2 steps) to 31 s (48 k-points, 8 steps) on 4 vCPUs (Intel Xeon), summing to 66 s.", "Our DFT code, r²SCAN+rVV10 relaxation (6 atoms, 210 k-points, 2 steps): 10 s on 16 vCPUs (Intel Xeon).", "Our DFT code, r²SCAN+rVV10 single point with band energies, 2 runs (6 atoms, 48 k-points): 10 s (bands at 19 k-points) and 21 s (bands at 84 k-points) on 4 vCPUs (Intel Xeon)."]}}